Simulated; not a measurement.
{"material": "amorphous SiO₂/largely crystalline HfO₂ with an oxide layer of 75% Ca and 25% Sr", "family": "dipole layers between amorphous silica and largely crystalline hafnia", "design": {"dopant": "Sr", "codopant": "Ca", "share": 75}, "added_cations_1e14_per_cm2": {"Ca": 5.44, "Sr": 1.81}, "method": "Learned potentials made this structure. NEP89 quenched the two films, and PET-MAD relaxed them, and then, with every mass set to 25 u, melted the middle of the stack at 5000 K, held it at 3200 K for 4.5 ps, cooled it to 1400 K in 9 ps and then to 100 K, and relaxed it. r²SCAN at 500 eV (PAW, Γ point, dipole correction) then relaxed it for up to 12 steps, towards 0.12 eV/Å. Atoms tagged 0 stayed where the potentials put them, and those tagged 2 moved as one body. The undoped stacks' and crystalline oxides' values were calculated beforehand in the DFT code, with the same PAW files. A threshold shift is the vacuum step of a blank, which is the same stack with a layer of HfO₂, less this stack's.", "check_against_measurements": "This method missed its check: for six elements, differences between mean shifts were 0.32 V off, where 0.25 was allowed and predicting no change gives 0.44. That supports a large change's direction, and not its size. The other quantities are unchecked. No measured shift was compared for Ca. Measured with Sr alone, in other stacks: the most negative of five caps of unknown dose (Kirsch et al., Applied Physics Letters, 2008), whose shifts were 0.25 to 0.6 V in size (Sivasubramani et al., VLSI Symposium 2007).", "limits": "There is no silicon channel, gate metal or fixed charge, and the layer was put at the interface by hand. The potentials have no explicit long-range electrostatics. PET-MAD's energies favour large dipoles more than r²SCAN's do, so it probably exaggerates differences between layers. The slab's free faces can set its gap. The melt's height is fixed by an assumed volume for each oxide, which the added thickness mostly repeats.", "note": "This is one small glass. Its step scatters from glass to glass by 0.6 to 1.2 V, depending on the layer, so only the mean of many is a prediction. A state's shares are as the DFT code divides it among the atoms, and another division would give other shares.", "zero_of_the_shifts": "The blank only adds HfO₂ to HfO₂, which should shift nothing, yet its vacuum step lies 0.26 ± 0.05 V from that of the stack with no layer, for an unknown cause. So the zero of these shifts is unsure by about that much, and those from the blank were mostly more negative than the measured ones.", "threshold_shift_of_all_cells_V": {"mean": -0.994, "standard_error": 0.088, "cells": 128, "mean_from_the_stack_with_no_layer": -0.729}, "r2SCAN": {"vacuum_step_hafnia_less_silica_eV": -0.471, "slab_gap_eV": 4.135, "highest_filled_state_shares": {"O": 0.9, "Si": 0.0, "Hf": 0.01, "Ca": 0.08, "Sr": 0.01}, "lowest_empty_state_shares": {"O": 0.59, "Si": 0.11, "Hf": 0.11, "Ca": 0.13, "Sr": 0.07}, "threshold_shift_V": -0.303, "largest_force_left_eV_per_angstrom": 0.109, "dopants": {"Ca": {"effective_coordination_number": 4.58, "oxygen_bond_angstrom": 2.322, "share_of_its_oxygens_on_Si": 0.54, "share_of_its_oxygens_on_Hf": 0.46}, "Sr": {"effective_coordination_number": 4.68, "oxygen_bond_angstrom": 2.494, "share_of_its_oxygens_on_Si": 0.5, "share_of_its_oxygens_on_Hf": 0.4}}, "Si_O_Si_bridges": 44, "oxygens_on_one_Si": 8, "O_O_bonds": 0}, "structure_from_the_learned_potentials": {"cell_angstrom": [10.5, 10.5, 29.0], "elements": "O O O O O O Si O O O O Si O Si O O O O O O Si Si O O O Si O O Si Si O O Si O O O Si Si O O O Si O Si O Si O O O O O Si Si Si O O Si Si O Si O Si O Si O O O Si O O O Si O O O Hf O O O Hf Hf Hf O O O Hf Hf O O O O O O O O O O O Hf O O Hf O Hf O Hf O O Hf Hf O O Hf O O Hf Hf Hf O O O O O Hf Hf Hf O O O O O O Hf O O O Hf Hf O O Hf Hf O O Ca Ca O O Ca O O O Ca O Sr Ca O Ca O Sr", "tags": "1000110101101101010001000110101111010011010010111001100011011011001000101211222212112122121222211111122121122121211221122221211112122112111222121111111111111111", "positions_angstrom": [[0.619, 5.308, 13.544], [0.661, 9.747, 8.368], [6.392, 0.08, 6.103], [7.056, 6.276, 7.992], [8.002, 0.364, 13.133], [6.641, 4.442, 9.953], [3.548, 4.322, 8.614], [3.359, 0.396, 11.922], [1.014, 5.761, 5.745], [9.86, 9.357, 10.802], [2.639, 8.331, 13.706], [2.032, 4.522, 6.044], [3.459, 6.503, 12.145], [6.221, 9.418, 10.154], [0.21, 8.219, 6.25], [8.867, 2.242, 9.72], [8.786, 9.761, 7.092], [3.591, 5.404, 9.794], [6.623, 9.384, 8.517], [3.448, 2.837, 9.262], [7.683, 5.137, 8.923], [3.759, 7.2, 13.6], [4.848, 4.446, 7.645], [6.923, 8.059, 6.167], [3.56, 4.6, 5.392], [10.392, 5.524, 9.517], [4.875, 4.246, 11.822], [0.083, 6.417, 8.156], [0.519, 10.025, 9.984], [8.781, 2.547, 8.117], [6.839, 8.14, 11.005], [2.352, 4.164, 11.846], [3.296, 9.996, 10.624], [4.629, 9.109, 10.344], [0.452, 0.403, 5.989], [10.399, 3.328, 11.808], [10.4, 6.648, 6.546], [6.131, 1.59, 6.67], [0.354, 3.942, 9.45], [7.826, 8.069, 13.458], [1.228, 3.154, 5.595], [0.78, 4.703, 12.103], [7.602, 1.926, 7.229], [0.953, 1.858, 6.556], [0.618, 5.937, 10.957], [5.069, 4.354, 6.038], [8.83, 5.727, 9.913], [3.934, 6.258, 14.888], [7.079, 2.856, 12.072], [2.431, 1.623, 7.165], [10.278, 2.245, 7.61], [10.362, 2.604, 10.322], [6.776, 1.176, 12.402], [3.51, 1.493, 8.357], [5.62, 2.829, 5.718], [5.017, 1.381, 7.823], [6.718, 7.41, 12.452], [6.51, 4.31, 11.569], [8.871, 6.285, 6.06], [3.576, 5.14, 11.372], [0.68, 1.206, 10.256], [7.275, 6.494, 6.401], [6.918, 5.752, 12.284], [8.401, 9.571, 14.06], [2.263, 4.556, 7.656], [8.531, 4.134, 7.985], [6.525, 0.344, 10.966], [10.399, 9.663, 6.922], [6.222, 5.468, 5.646], [3.064, 0.186, 9.166], [9.968, 9.25, 14.134], [7.186, 9.444, 6.982], [3.409, 2.607, 14.781], [4.067, 10.262, 23.596], [7.328, 9.218, 18.878], [9.206, 8.219, 19.378], [9.304, 2.616, 21.594], [7.564, 7.822, 23.55], [7.57, 10.265, 23.599], [5.815, 3.863, 23.178], [5.855, 2.688, 19.42], [7.566, 1.205, 22.074], [9.501, 1.495, 17.927], [7.589, 1.482, 19.886], [4.065, 2.569, 23.546], [0.595, 0.158, 18.384], [4.07, 6.449, 22.073], [9.317, 0.085, 21.785], [2.373, 6.637, 18.006], [4.064, 5.012, 23.604], [0.484, 9.22, 19.798], [2.31, 2.609, 21.593], [0.57, 5.009, 23.608], [9.312, 7.863, 21.593], [5.819, 0.086, 21.781], [7.447, 3.987, 19.635], [9.206, 4.213, 17.954], [7.714, 5.7, 16.126], [2.361, 2.791, 19.439], [7.538, 6.776, 19.904], [0.599, 3.884, 19.607], [5.819, 9.114, 23.171], [5.812, 2.613, 21.59], [4.064, 5.362, 18.396], [7.565, 5.014, 23.608], [9.222, 2.825, 19.481], [0.398, 5.252, 16.246], [0.56, 2.567, 23.549], [9.314, 3.864, 23.183], [5.849, 8.032, 19.523], [5.818, 5.334, 21.789], [4.064, 1.418, 19.875], [7.567, 6.452, 22.078], [4.069, 6.682, 19.972], [4.187, 9.177, 19.43], [2.32, 9.111, 23.171], [0.57, 6.446, 22.076], [7.836, 0.428, 17.282], [2.479, 4.17, 17.815], [2.326, 7.858, 21.586], [7.559, 2.571, 23.551], [4.074, 7.82, 23.544], [9.318, 5.337, 21.796], [2.256, 8.034, 19.444], [4.066, 1.2, 22.071], [0.605, 5.375, 18.223], [0.62, 6.706, 19.923], [7.72, 1.942, 16.032], [0.604, 1.424, 19.973], [0.575, 7.817, 23.543], [5.799, 1.254, 17.851], [2.318, 5.331, 21.786], [9.318, 9.116, 23.176], [2.299, 1.412, 17.908], [9.345, 6.76, 18.062], [0.568, 10.258, 23.602], [7.524, 5.456, 18.112], [3.942, 0.112, 18.055], [4.099, 3.943, 19.794], [2.315, 0.083, 21.782], [0.566, 1.199, 22.076], [2.316, 3.863, 23.179], [2.163, 9.418, 17.898], [5.819, 7.862, 21.586], [5.537, 2.459, 15.752], [9.066, 3.855, 15.756], [7.703, 9.588, 15.574], [5.342, 7.764, 13.326], [2.318, 4.587, 15.28], [5.561, 1.282, 13.443], [4.622, 9.784, 16.378], [9.549, 9.493, 17.669], [5.846, 7.802, 15.803], [1.853, 9.214, 10.665], [3.384, 10.474, 14.428], [3.735, 2.404, 12.627], [5.684, 4.144, 17.75], [0.586, 8.208, 12.358], [5.694, 6.804, 17.904], [9.689, 7.337, 15.746]]}, "structure_after_r2SCAN": {"cell_angstrom": [10.5, 10.5, 29.0], "elements": "O O O O O O Si O O O O Si O Si O O O O O O Si Si O O O Si O O Si Si O O Si O O O Si Si O O O Si O Si O Si O O O O O Si Si Si O O Si Si O Si O Si O Si O O O Si O O O Si O O O Hf O O O Hf Hf Hf O O O Hf Hf O O O O O O O O O O O Hf O O Hf O Hf O Hf O O Hf Hf O O Hf O O Hf Hf Hf O O O O O Hf Hf Hf O O O O O O Hf O O O Hf Hf O O Hf Hf O O Ca Ca O O Ca O O O Ca O Sr Ca O Ca O Sr", "tags": "1000110101101101010001000110101111010011010010111001100011011011001000101211222212112122121222211111122121122121211221122221211112122112111222121111111111111111", "positions_angstrom": [[0.498, 5.681, 13.26], [0.661, 9.747, 8.368], [6.392, 0.08, 6.103], [7.056, 6.276, 7.992], [8.121, 0.312, 13.004], [6.627, 4.425, 9.909], [3.548, 4.322, 8.614], [3.215, 0.258, 11.958], [1.014, 5.761, 5.745], [9.855, 9.318, 10.792], [2.694, 8.289, 13.564], [2.032, 4.522, 6.044], [3.66, 6.562, 11.998], [6.234, 9.396, 10.124], [0.21, 8.219, 6.25], [8.88, 2.236, 9.718], [8.786, 9.761, 7.092], [3.6, 5.375, 9.797], [6.623, 9.384, 8.517], [3.448, 2.837, 9.262], [7.683, 5.137, 8.923], [3.862, 7.218, 13.481], [4.848, 4.446, 7.645], [6.923, 8.059, 6.167], [3.56, 4.6, 5.392], [10.405, 5.474, 9.454], [4.935, 4.185, 11.797], [0.083, 6.417, 8.156], [0.508, 9.995, 9.982], [8.781, 2.547, 8.117], [6.851, 8.081, 10.893], [2.404, 4.256, 11.968], [3.267, 9.935, 10.608], [4.645, 9.124, 10.344], [0.452, 0.403, 5.989], [10.469, 3.39, 11.782], [10.4, 6.648, 6.546], [6.131, 1.59, 6.67], [0.362, 3.894, 9.402], [8.023, 7.992, 13.24], [1.228, 3.154, 5.595], [0.818, 4.806, 12.001], [7.602, 1.926, 7.229], [0.953, 1.858, 6.556], [0.757, 5.935, 10.766], [5.069, 4.354, 6.038], [8.857, 5.682, 9.916], [4.008, 6.208, 14.711], [7.243, 2.849, 11.962], [2.431, 1.623, 7.165], [10.278, 2.245, 7.61], [10.376, 2.594, 10.322], [6.924, 1.16, 12.263], [3.51, 1.493, 8.357], [5.62, 2.829, 5.718], [5.017, 1.381, 7.823], [6.804, 7.374, 12.347], [6.57, 4.271, 11.53], [8.871, 6.285, 6.06], [3.664, 5.129, 11.377], [0.668, 1.179, 10.285], [7.275, 6.494, 6.401], [6.979, 5.722, 12.209], [8.517, 9.498, 13.928], [2.263, 4.556, 7.656], [8.531, 4.134, 7.985], [6.62, 0.329, 10.85], [10.399, 9.663, 6.922], [6.222, 5.468, 5.646], [3.064, 0.186, 9.166], [10.101, 9.237, 14.042], [7.186, 9.444, 6.982], [3.31, 2.38, 14.521], [4.175, 10.007, 23.156], [7.312, 8.955, 18.391], [9.35, 7.906, 18.929], [9.412, 2.36, 21.155], [7.671, 7.567, 23.111], [7.677, 10.01, 23.159], [5.922, 3.608, 22.739], [5.93, 2.49, 18.993], [7.674, 0.949, 21.634], [9.74, 1.403, 17.418], [7.789, 1.178, 19.306], [4.173, 2.314, 23.106], [0.682, -0.067, 18.016], [4.178, 6.194, 21.633], [9.424, -0.17, 21.345], [2.464, 6.414, 17.56], [4.172, 4.757, 23.164], [0.628, 8.969, 19.405], [2.418, 2.354, 21.154], [0.678, 4.754, 23.169], [9.419, 7.608, 21.153], [5.926, -0.169, 21.342], [7.538, 3.709, 19.211], [9.349, 4.048, 17.666], [7.896, 5.101, 15.698], [2.462, 2.59, 19.019], [7.679, 6.521, 19.453], [0.749, 3.69, 19.215], [5.927, 8.859, 22.731], [5.92, 2.357, 21.151], [4.178, 5.14, 17.948], [7.672, 4.759, 23.168], [9.384, 2.609, 19.073], [0.501, 4.802, 15.823], [0.668, 2.312, 23.109], [9.421, 3.609, 22.743], [5.958, 7.73, 19.097], [5.926, 5.078, 21.349], [4.11, 1.184, 19.478], [7.674, 6.197, 21.639], [4.175, 6.422, 19.529], [4.285, 8.881, 18.92], [2.428, 8.856, 22.732], [0.678, 6.191, 21.636], [7.937, 0.258, 17.176], [2.6, 3.949, 17.394], [2.434, 7.603, 21.147], [7.667, 2.316, 23.112], [4.181, 7.565, 23.104], [9.426, 5.082, 21.356], [2.352, 7.802, 18.991], [4.174, 0.945, 21.631], [0.69, 5.135, 17.776], [0.649, 6.487, 19.453], [7.703, 1.65, 15.816], [0.692, 1.215, 19.563], [0.683, 7.562, 23.103], [5.834, 0.985, 17.575], [2.426, 5.076, 21.346], [9.425, 8.86, 22.736], [2.362, 1.211, 17.478], [9.468, 6.577, 17.486], [0.676, 10.003, 23.162], [7.583, 5.143, 17.622], [3.987, -0.058, 17.708], [4.204, 3.717, 19.366], [2.422, -0.172, 21.343], [0.673, 0.944, 21.636], [2.424, 3.608, 22.739], [2.229, 9.204, 17.447], [5.927, 7.606, 21.147], [5.51, 1.905, 15.391], [9.236, 3.231, 15.58], [7.708, 9.434, 15.362], [5.471, 7.777, 13.247], [2.511, 4.404, 15.029], [5.671, 1.3, 13.214], [4.52, 9.944, 15.867], [9.564, 9.372, 17.447], [5.788, 8.081, 15.591], [1.842, 9.128, 10.566], [2.557, 10.45, 14.489], [3.803, 2.24, 12.445], [5.768, 3.89, 17.35], [0.631, 8.07, 12.251], [5.818, 6.558, 17.434], [9.63, 6.701, 15.068]]}, "run_times": ["melt and quench of 2 cells with the learned potential PET-MAD, 64 runs (160 atoms): 1,913 to 5,039 s each on 4 vCPUs (AMD EPYC, Intel Xeon).", "r²SCAN relaxation, 128 runs (160 atoms): 140 to 830 s each on 16 vCPUs (AMD EPYC, Intel Xeon).", "HSE06 single point, 4 runs (160 atoms): 437 to 638 s each on 16 vCPUs (AMD EPYC)."]}